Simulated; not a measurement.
{"material": "amorphous Si₂₅Se₆₀Te₁₅", "family": "infrared chalcogenide glasses", "design": {"base": "Se", "second": "Te", "second_percent": 15, "third": "Si", "third_percent": 25, "fourth": null, "fourth_percent": 0}, "nominal_atomic_percent": {"Se": 60.0, "Si": 25.0, "Te": 15.0}, "method": "One cell of this glass, which learned potentials quenched from the melt and DFT then relaxed. One cell's values scatter about the glass's. The melts were cooled under a load, which was chosen to bring six trial glasses near their measured densities. So fast a quench leaves more disorder than a real glass has, and the composition may really crystallise or unmix. VASP then calculated the cells in r²SCAN+rVV10 at one k-point, without spin. A learned potential proposes how the ions follow a strain or a field, and directions in which it slides are pinned. That can leave one cell's modulus a fifth too high. The moduli are Voigt's averages, an upper bound. Neighbours are counted within 0.4 Å of the sum of their covalent radii but not across four-membered rings, and their means are over the atoms. The mean bond length averages each kind of bond's median. The formation energy is from the elements' crystals and molecules, with no correction. The electrons' responses are plain r²SCAN's. The spectrum is of independent electrons on a finer mesh, with the empty bands raised by HSE06's shift. Tauc's line is fitted where α is 100,000 to 400,000 per cm. The index is at 1550 nm, from that spectrum alone. The index leaves out the defects' absorption, below the Tauc gap or under 0.25 eV in r²SCAN. A nearly gapless cell's index can be a fifth from the others'.", "check_against_measurements": {"summary": "Against measurements on chalcogenide films and glasses, this method's mean error, and its root-mean-square error in a change, were: density 3% low and 4% (32 cases, and 1 with no value); Young's modulus 14% low and 20% (32 cases); index 7% high and 11% (18 cases); dielectric constant κ 4% high and 24% (8 cases, and 2 with no value); Tauc gap 22% low and 29% (27 cases). Over amorphous materials of all sorts, they were 1% high and 2% for 50 bond lengths, and 1% high and 13% for 53 coordination numbers. Between like materials the Tauc gap did no better than predicting no change. There were too few cases to judge dielectric constant κ. No formation energy or thermal conductivity was compared.", "properties": {"density": {"bar": "met", "least_change_taken_as_resolved": "10%"}, "Young's modulus": {"bar": "missed, with an error in a change of 20%, against a bar of 13% and 44% for predicting no change", "least_change_taken_as_resolved": "22%"}, "refractive index": {"bar": "missed, with an error in a change of 11%, against a bar of 3.5% and 22% for predicting no change", "least_change_taken_as_resolved": "13%"}, "mean bond length": {"bar": "missed, with an error in a change of 2.7% among films, against a bar of 2% and 22% for predicting no change", "least_change_taken_as_resolved": "4%"}, "mean coordination number": {"bar": "missed, with an error in a change of 13% (15% among films), against a bar of 10% and 69% for predicting no change", "least_change_taken_as_resolved": "17%"}}, "failed": {"Tauc gap, between like materials": "an error in a change of 29%, against a bar of 9% and 24% for predicting no change"}}, "atoms_in_the_cell": {"Se": 60, "Si": 25, "Te": 15}, "density_g_per_cm3": 3.785, "youngs_modulus_gpa": 12.859, "mean_coordination": 2.5, "mean_bond_length_angstrom": 2.355, "formation_energy_ev_per_atom": -0.274, "static_dielectric_constant": 7.053, "refractive_index": 2.35, "tauc_gap_ev": 1.684, "bulk_modulus_gpa": 11.118, "shear_modulus_gpa": 4.919, "electronic_dielectric_constant": 5.505, "hse06_gap_between_levels_at_gamma_ev": 1.65, "failures": [], "structure_from_the_learned_potential": {"cubic_cell_side_angstrom": 14.739, "positions_angstrom": {"Se": [[9.954, 5.235, 14.328], [10.316, 8.751, 13.319], [13.969, 8.149, 9.865], [7.589, 11.36, 8.531], [3.211, 12.837, 1.323], [6.441, 14.388, 2.6], [6.152, 0.494, 12.032], [9.102, 1.953, 8.461], [5.404, 10.643, 2.891], [6.753, 4.893, 8.88], [2.188, 8.315, 4.263], [7.492, 10.238, 11.752], [1.51, 4.972, 3.101], [8.238, 11.672, 4.898], [7.337, 6.595, 11.937], [4.995, 10.117, 6.316], [0.5, 11.355, 14.311], [10.703, 6.236, 10.587], [5.656, 1.791, 10.159], [12.467, 10.129, 1.004], [4.389, 6.941, 1.602], [0.53, 14.631, 11.94], [2.388, 9.995, 9.168], [5.828, 13.857, 6.271], [10.776, 7.043, 4.11], [9.64, 0.075, 1.0], [8.38, 14.443, 8.935], [6.645, 12.62, 14.437], [11.979, 1.808, 13.475], [4.196, 2.661, 6.946], [7.438, 3.692, 5.346], [2.189, 6.388, 8.02], [12.728, 4.098, 4.004], [7.685, 7.378, 6.381], [14.186, 10.539, 7.477], [13.258, 13.926, 1.274], [11.824, 13.071, 6.187], [13.977, 4.664, 9.539], [12.614, 1.897, 7.01], [13.743, 6.805, 6.335], [12.815, 9.848, 4.406], [4.659, 2.838, 3.318], [14.399, 11.475, 10.807], [4.536, 6.07, 5.352], [11.654, 12.814, 13.123], [3.863, 10.309, 13.044], [6.741, 8.891, 0.117], [10.275, 5.1, 7.129], [8.976, 0.638, 4.835], [5.487, 11.869, 9.532], [0.428, 14.017, 8.077], [3.288, 12.475, 12.165], [12.102, 14.327, 9.738], [13.21, 6.361, 13.042], [10.818, 8.919, 7.482], [1.959, 2.479, 5.915], [8.888, 3.19, 11.673], [1.83, 9.459, 2.215], [5.204, 7.961, 9.395], [0.248, 12.989, 4.412]], "Si": [[8.079, 8.468, 13.042], [3.237, 6.404, 3.516], [12.964, 6.289, 10.771], [13.553, 11.646, 5.581], [2.929, 7.809, 9.654], [5.157, 3.859, 5.293], [14.235, 13.639, 10.139], [6.619, 11.736, 6.503], [12.891, 8.935, 6.491], [5.445, 12.563, 1.662], [1.014, 12.43, 12.366], [9.949, 7.212, 6.245], [14.692, 6.538, 8.418], [8.101, 4.775, 13.11], [3.161, 11.187, 2.913], [10.953, 6.63, 12.82], [12.966, 14.483, 7.619], [4.567, 10.0, 8.598], [13.092, 12.036, 14.727], [11.588, 14.597, 14.587], [2.435, 2.973, 3.709], [8.0, 5.188, 6.977], [7.586, 2.987, 9.817], [6.087, 10.624, 13.498], [7.366, 13.777, 4.599]], "Te": [[3.002, 1.509, 14.69], [6.581, 5.66, 1.848], [10.713, 3.402, 2.644], [9.187, 8.32, 2.516], [13.798, 1.867, 4.691], [6.537, 3.624, 14.713], [10.17, 10.808, 2.004], [2.111, 3.206, 12.776], [2.056, 7.183, 11.955], [12.796, 2.948, 0.867], [3.956, 5.314, 12.638], [8.448, 14.077, 11.383], [1.36, 1.292, 2.215], [10.708, 14.255, 3.342], [2.495, 11.974, 5.231]]}}, "structure_relaxed_by_dft": {"cubic_cell_side_angstrom": 14.777, "positions_angstrom": {"Se": [[10.01, 5.266, 14.343], [10.368, 8.801, 13.366], [14.013, 8.189, 9.876], [7.585, 11.349, 8.612], [3.24, 12.978, 1.608], [6.597, 14.397, 2.698], [6.135, 0.539, 11.991], [9.205, 1.98, 8.53], [5.475, 10.655, 2.943], [6.707, 4.907, 8.792], [2.116, 8.298, 4.247], [7.56, 10.388, 11.872], [1.43, 5.05, 2.924], [8.297, 11.657, 4.998], [7.444, 6.702, 11.898], [5.026, 10.055, 6.378], [0.588, 11.599, 14.494], [10.765, 6.29, 10.614], [5.695, 1.823, 10.083], [12.556, 10.113, 0.936], [4.458, 7.029, 1.661], [0.646, 14.72, 11.919], [2.358, 10.018, 9.203], [5.801, 13.799, 6.332], [10.953, 7.101, 4.089], [9.664, 0.21, 1.033], [8.43, 14.5, 8.94], [6.64, 12.678, 14.566], [12.292, 1.842, 13.726], [4.037, 2.386, 6.65], [7.304, 3.555, 5.295], [2.196, 6.417, 8.082], [12.377, 4.119, 4.125], [7.669, 7.304, 6.103], [14.074, 10.574, 7.602], [13.182, 13.869, 1.524], [11.94, 13.165, 6.148], [14.004, 4.695, 9.578], [12.826, 1.926, 7.097], [13.783, 6.828, 6.355], [12.945, 9.891, 4.433], [4.535, 2.865, 3.069], [14.454, 11.523, 10.98], [4.376, 5.918, 5.348], [11.746, 12.957, 13.249], [3.893, 10.353, 13.151], [6.75, 8.877, 0.104], [10.17, 5.029, 7.054], [9.007, 0.586, 5.017], [5.473, 11.87, 9.577], [0.478, 13.939, 8.121], [3.335, 12.52, 12.276], [12.202, 14.379, 9.766], [13.273, 6.417, 13.084], [10.766, 8.863, 7.433], [1.801, 2.477, 5.626], [8.887, 3.275, 11.656], [1.877, 9.521, 2.232], [5.167, 7.962, 9.494], [0.395, 13.023, 4.591]], "Si": [[8.127, 8.551, 13.07], [3.182, 6.409, 3.468], [13.021, 6.336, 10.813], [13.66, 11.684, 5.639], [2.886, 7.837, 9.744], [5.017, 3.73, 5.132], [14.323, 13.662, 10.198], [6.64, 11.702, 6.571], [12.878, 8.953, 6.514], [5.486, 12.619, 1.785], [1.059, 12.534, 12.482], [9.949, 7.152, 6.152], [14.724, 6.562, 8.442], [8.155, 4.884, 13.103], [3.231, 11.188, 3.033], [11.009, 6.675, 12.85], [13.077, 14.521, 7.643], [4.552, 9.993, 8.664], [13.148, 12.098, 0.057], [11.673, 14.705, 14.771], [2.293, 2.988, 3.411], [7.902, 5.138, 6.845], [7.607, 3.041, 9.78], [6.109, 10.678, 13.616], [7.422, 13.764, 4.725]], "Te": [[3.207, 1.471, 14.527], [6.626, 5.711, 1.904], [10.394, 3.343, 2.704], [9.332, 8.259, 2.423], [13.62, 1.936, 4.634], [6.568, 3.764, 14.712], [10.291, 10.751, 2.058], [2.559, 3.052, 12.425], [2.047, 7.203, 12.05], [12.738, 2.988, 1.201], [4.019, 5.4, 12.717], [8.459, 14.193, 11.398], [1.217, 1.478, 1.686], [10.662, 14.303, 3.39], [2.533, 11.782, 5.406]]}}, "run_times": ["melt and quench on a learned NEP in LAMMPS, and an anneal on PET-MAD-S 1.6, 6 runs (100 atoms): 828 to 1,254 s each on 4 vCPUs (AMD EPYC).", "r²SCAN+rVV10 relaxation in VASP, 6 runs (100 atoms): 381 to 926 s each on 16 vCPUs (AMD EPYC, Intel Xeon).", "r²SCAN response to a field in VASP, 4 runs (100 atoms): 1,078 to 2,632 s each on 16 vCPUs (AMD EPYC, Intel Xeon).", "r²SCAN+rVV10 force constants in VASP, 4 runs (100 atoms): 447 to 548 s each on 16 vCPUs (AMD EPYC, Intel Xeon).", "r²SCAN+rVV10 elastic constants in VASP, 6 runs (100 atoms): 773 to 1,281 s each on 16 vCPUs (AMD EPYC, Intel Xeon).", "HSE06 levels in VASP, 4 runs (100 atoms): 130 to 207 s each on 16 vCPUs (AMD EPYC).", "r²SCAN optical spectrum in VASP, 4 runs (100 atoms): 491 to 1,062 s each on 16 vCPUs (AMD EPYC)."]}